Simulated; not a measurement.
{"formula": "CsLiIn2Br8", "space_group": "R32", "property": "relaxed structure and formation energy", "method": {"name": "r²SCAN+rVV10", "program": "dft"}, "notes": ["A learned potential took the relaxation's first steps, and DFT finished it. No distortion of lower symmetry was looked for, except any that an order of spins or orbitals brings, so the crystal may be unstable against one.", "The hull is built from a list of measured and predicted phases of these elements, in the same method. Most of those were relaxed by a learned potential and then loosely by DFT, which in a few left the potential's cell as it was.", "A label such as Br1 counts that element's sites, in the structure's order.", "The formation energy is relative to bcc Cs, bcc Li, fcc In and solid Br₂.", "Our list of phases has no other structure of this formula, so none was compared.", "The gap of a halide in r²SCAN+rVV10 is typically 25 to 35% too narrow, by our tests."], "values": {"formation_energy_eV_per_atom": -1.273, "energy_above_hull_meV_per_atom": 62, "cohesive_energy_eV_per_atom": 2.9, "band_gap_eV": 3.23, "gap_is_direct": false, "least_direct_gap_eV": 3.27, "density_g_per_cm3": 4.15, "volume_Å3_per_atom": 33.67, "magnetic_order": "none", "dimensions_of_bonding": 3, "is_polar": false, "nearest_neighbours_Å": {"In–Br": 2.52, "Li–Br": 2.86, "Cs–Br": 3.91}, "neighbours": {"Cs": "12 Br at 3.91 Å [CsBr₁₂ anticuboctahedron]", "Li": "6 Br at 2.86 Å [LiBr₆ trigonal prism]", "In": "4 Br at 2.52 Å [InBr₄ tetrahedron]", "Br1": "1 In at 2.52 Å and 3 Cs at 3.91 Å", "Br2": "1 In at 2.52 Å, 1 Li at 2.86 Å and 1 Cs at 3.91 Å"}, "lowest_mixture_of_other_formulas": [{"formula": "InBr3", "space_group": "C2/m", "share_of_atoms": 0.444, "formation_energy_eV_per_atom": -1.007, "structure_is_from": "the Materials Project"}, {"formula": "Cs3In2Br9", "space_group": "P6_3/mmc", "share_of_atoms": 0.389, "formation_energy_eV_per_atom": -1.537, "structure_is_from": "Alexandria"}, {"formula": "LiBr", "space_group": "Fm-3m", "share_of_atoms": 0.167, "formation_energy_eV_per_atom": -1.736, "structure_is_from": "the Materials Project"}], "energy_above_that_mixture_meV_per_atom": 62}, "structure": {"cell": {"a": 6.764, "c": 30.586}, "sites": [["Cs", "3a", 0, 0, 0], ["Li", "3b", 0, 0, 0.5], ["In", "6c", 0, 0, 0.2505], ["Br", "6c", 0, 0, 0.3329], ["Br", "18f", -0.0012, 0.3569, 0.2271]], "relaxed_in": "r²SCAN+rVV10", "before_relaxation": {"source": "a calculated one from the Alexandria database", "space_group": "R32", "cell": {"a": 6.981, "c": 32.296}, "sites": [["Cs", "3a", 0, 0, 0], ["Li", "3b", 0, 0, 0.5], ["In", "6c", 0, 0, 0.2478], ["Br", "6c", 0, 0, 0.3267], ["Br", "18f", 0.0094, 0.3551, 0.2254]]}}, "notes_on_the_results": {"notes": ["Through its 6 Br, Li shares corners with 6 In. Through its 4 Br, In shares corners with 3 Li. That count leaves out Cs.", "No moments survive from a start with parallel spins.", "The band gap is indirect, from a point near k = (0, 0, 0.75) to Γ. At their nearest, the two edges' k-points lie 0.15 Å⁻¹ apart. The least direct gap lies at a point near k = (0, 0, 0.25). Here k is in the reciprocal axes of the conventional cell."], "on_the_method": {"known_error": "On compounds with a large volume per atom in our tests, it missed measured formation enthalpies by 0.06 eV per atom and volumes by 1.7% on average. Its competing phases and elements may have used any of our builds. Put on one zero, their energies agreed within 0.13 meV per atom in nine of ten, but about one magnetic run in fifty ended in another state."}}, "run_times": {"relaxation_and_ground_state": ["The learned potential PET-MAD, first guess at the structure, which DFT may not use (12 atoms): 9 s on 4 vCPUs (AMD EPYC).", "r²SCAN+rVV10 single point, 2 runs (12 atoms): 18 s (25 k-points, spin-polarised) and 20 s (108 k-points) on 4 vCPUs (Intel Xeon).", "r²SCAN+rVV10 relaxation (12 atoms, 25 k-points, 6 steps): 35 s on 4 vCPUs (Intel Xeon).", "r²SCAN+rVV10 single point with band energies (12 atoms, 25 k-points, bands at 40 k-points): 12 s on 16 vCPUs (Intel Xeon).", "r²SCAN+rVV10 single point with band energies, 2 runs (12 atoms, 25 k-points): 12 s (bands at 7 k-points) and 14 s (bands at 10 k-points) on 4 vCPUs (Intel Xeon).", "Together these used 10 vCPU-minutes."]}}